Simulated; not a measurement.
{"material": "amorphous SiO₂/largely crystalline HfO₂ with an oxide layer of 75% P and 25% Zr", "family": "dipole layers between amorphous silica and largely crystalline hafnia", "design": {"dopant": "Zr", "codopant": "P", "share": 75}, "added_cations_1e14_per_cm2": {"P": 5.44, "Zr": 1.81}, "method": "Learned potentials made this structure. NEP89 quenched the two films, and PET-MAD relaxed them, and then, with every mass set to 25 u, melted the middle of the stack at 5000 K, held it at 3200 K for 4.5 ps, cooled it to 1400 K in 9 ps and then to 100 K, and relaxed it. r²SCAN at 500 eV (PAW, Γ point, dipole correction) then relaxed it for up to 12 steps, towards 0.12 eV/Å. Atoms tagged 0 stayed where the potentials put them, and those tagged 2 moved as one body. The undoped stacks' and crystalline oxides' values were calculated beforehand in the DFT code, with the same PAW files. A threshold shift is the vacuum step of a blank, which is the same stack with a layer of HfO₂, less this stack's. In trials with P alone, no chain of bonds joined the silica to the hafnia in 3 of 16 cells. The shift of such a cell is that of two separate faces with the oxide between them, and not of a bonded gate stack.", "check_against_measurements": "This method missed its check: for six elements, differences between mean shifts were 0.32 V off, where 0.25 was allowed and predicting no change gives 0.44. That supports a large change's direction, and not its size. The other quantities are unchecked. No measured shift was compared for P. No measured shift was compared for Zr.", "limits": "There is no silicon channel, gate metal or fixed charge, and the layer was put at the interface by hand. The potentials have no explicit long-range electrostatics. PET-MAD's energies favour large dipoles more than r²SCAN's do, so it probably exaggerates differences between layers. The slab's free faces can set its gap. The melt's height is fixed by an assumed volume for each oxide, which the added thickness mostly repeats.", "note": "This is one small glass. Its step scatters from glass to glass by 0.6 to 1.2 V, depending on the layer, so only the mean of many is a prediction. A state's shares are as the DFT code divides it among the atoms, and another division would give other shares.", "zero_of_the_shifts": "The blank only adds HfO₂ to HfO₂, which should shift nothing, yet its vacuum step lies 0.26 ± 0.05 V from that of the stack with no layer, for an unknown cause. So the zero of these shifts is unsure by about that much, and those from the blank were mostly more negative than the measured ones.", "threshold_shift_of_all_cells_V": {"mean": -0.471, "standard_error": 0.108, "cells": 128, "mean_from_the_stack_with_no_layer": -0.206}, "r2SCAN": {"vacuum_step_hafnia_less_silica_eV": -2.821, "slab_gap_eV": 2.973, "highest_filled_state_shares": {"O": 0.95, "Si": 0.05, "Hf": 0.0, "P": 0.0, "Zr": 0.0}, "lowest_empty_state_shares": {"O": 0.39, "Si": 0.0, "Hf": 0.59, "P": 0.0, "Zr": 0.02}, "threshold_shift_V": 2.054, "largest_force_left_eV_per_angstrom": 0.111, "dopants": {"P": {"effective_coordination_number": 3.94, "oxygen_bond_angstrom": 1.539, "share_of_its_oxygens_on_Si": 0.14, "share_of_its_oxygens_on_Hf": 0.68}, "Zr": {"effective_coordination_number": 5.2, "oxygen_bond_angstrom": 2.08, "share_of_its_oxygens_on_Si": 0.0, "share_of_its_oxygens_on_Hf": 0.82}}, "Si_O_Si_bridges": 47, "oxygens_on_one_Si": 3, "O_O_bonds": 0}, "structure_from_the_learned_potentials": {"cell_angstrom": [10.5, 10.5, 30.0], "elements": "O Si Si O O Si Si O O Si O O O O O O Si Si O O O O O Si O O O O O Si O O Si Si Si O O O O O Si O Si O O Si O Si O O O O O O Si Si Si O Si O Si O O O O O Si Si Si O O O O O Hf O O O O O Hf O Hf O Hf O O O O Hf O O O O O Hf O Hf Hf O Hf O O Hf Hf O O O O Hf O O Hf O O Hf Hf O Hf Hf O Hf Hf O O O Hf O O O O Hf O Hf O O Hf Hf O O O O O O P O O O O O O O Zr O P O O O O Zr P O O P O P O P O O O", "tags": "100010010110110111110011000011111010011100101100100110011100101100100111222212212121221211222221122221211212112212211212111111212112211222111111111111111111111111111111111", "positions_angstrom": [[2.992, 4.733, 17.21], [0.858, 0.258, 6.554], [0.683, 7.931, 6.206], [0.767, 7.976, 7.837], [9.742, 2.248, 12.707], [5.648, 7.048, 6.461], [1.409, 3.101, 6.619], [4.392, 7.655, 12.511], [6.904, 7.275, 5.409], [4.067, 1.13, 12.755], [0.266, 0.529, 11.137], [8.52, 2.298, 8.082], [6.543, 1.357, 9.865], [3.522, 2.697, 12.74], [2.857, 6.079, 7.926], [2.742, 0.233, 12.397], [3.145, 6.88, 11.886], [9.317, 1.242, 11.475], [9.491, 7.005, 11.598], [2.104, 9.482, 10.086], [10.346, 3.455, 6.361], [1.143, 9.414, 5.672], [9.054, 3.444, 15.964], [0.396, 7.357, 10.913], [4.306, 6.373, 5.805], [8.108, 4.556, 6.86], [7.948, 8.412, 7.493], [8.141, 2.042, 5.609], [8.116, 0.198, 11.572], [7.56, 2.485, 9.394], [9.006, 4.633, 11.795], [1.01, 6.196, 9.91], [6.028, 7.612, 12.48], [8.178, 8.204, 5.873], [6.567, 10.453, 10.936], [1.36, 10.481, 8.077], [1.685, 6.778, 5.678], [2.507, 1.637, 10.272], [6.438, 9.449, 9.528], [1.624, 7.508, 12.022], [8.206, 0.493, 6.162], [6.148, 6.028, 7.609], [10.28, 3.638, 12.023], [6.993, 0.261, 7.257], [3.222, 5.382, 12.514], [1.885, 0.316, 11.0], [1.627, 2.932, 8.206], [8.802, 3.104, 6.685], [10.342, 8.614, 10.007], [5.395, 8.51, 7.19], [6.852, 3.969, 9.111], [0.582, 3.416, 10.62], [3.506, 6.773, 10.31], [9.749, 0.4, 6.676], [2.838, 5.842, 6.332], [1.888, 3.03, 9.776], [8.345, 5.968, 11.079], [6.904, 6.413, 11.756], [6.639, 9.308, 7.926], [1.596, 1.596, 5.986], [2.67, 4.02, 13.138], [2.412, 4.269, 6.046], [6.476, 9.03, 11.985], [8.778, 2.392, 10.463], [9.667, 7.594, 5.683], [8.064, 9.692, 5.168], [2.543, 5.808, 9.467], [0.899, 9.18, 8.928], [7.376, 5.182, 8.178], [8.232, 5.953, 9.416], [1.048, 4.059, 13.013], [2.901, 4.287, 9.896], [4.595, 6.609, 23.021], [4.265, 8.358, 24.832], [3.116, 10.109, 24.406], [7.074, 4.859, 24.786], [1.107, 3.414, 15.9], [9.518, 8.362, 24.829], [7.116, 10.112, 22.826], [2.703, 1.032, 17.626], [0.453, 1.359, 23.3], [8.477, 1.338, 20.941], [5.709, 4.858, 23.308], [6.184, 8.352, 21.226], [3.119, 3.108, 24.404], [1.822, 4.864, 24.782], [5.181, 0.742, 16.928], [7.122, 6.603, 22.824], [6.044, 2.54, 15.402], [7.324, 10.1, 20.734], [4.592, 3.109, 23.013], [4.591, 10.112, 23.022], [9.844, 6.612, 23.016], [1.82, 1.359, 24.772], [9.517, 4.864, 24.832], [2.234, 9.872, 20.848], [1.244, 7.078, 18.844], [8.372, 6.609, 24.409], [5.707, 1.361, 23.311], [9.515, 1.355, 24.828], [8.371, 3.11, 24.414], [6.408, 7.504, 16.553], [1.867, 3.113, 22.82], [2.433, 2.978, 20.772], [4.795, 4.874, 19.408], [7.123, 3.11, 22.828], [6.397, 3.77, 18.65], [9.843, 3.113, 23.024], [3.276, 8.269, 21.194], [10.042, 1.455, 19.54], [9.837, 10.109, 23.011], [7.076, 8.359, 24.778], [10.027, 4.745, 19.699], [1.867, 10.106, 22.819], [1.871, 6.609, 22.82], [7.347, 3.121, 20.644], [7.514, 6.742, 20.811], [4.262, 1.364, 24.832], [2.649, 6.932, 17.308], [3.119, 6.608, 24.407], [5.941, 4.903, 21.059], [4.611, 1.079, 19.117], [2.282, 6.665, 20.686], [3.287, 4.862, 20.836], [0.933, 3.089, 19.593], [0.768, 5.148, 21.186], [0.458, 4.863, 23.305], [5.907, 5.171, 15.733], [1.824, 8.361, 24.776], [3.308, 1.106, 20.714], [9.2, 6.568, 19.483], [8.37, 10.108, 24.408], [7.073, 1.363, 24.787], [7.168, 3.641, 16.74], [3.763, 6.56, 18.933], [4.264, 4.855, 24.827], [0.457, 8.363, 23.301], [5.705, 8.36, 23.308], [6.229, 10.192, 19.005], [5.919, 1.466, 20.854], [8.884, 3.115, 19.316], [8.962, 10.243, 18.929], [8.439, 4.826, 21.061], [3.978, 3.016, 19.281], [10.307, 3.298, 16.826], [10.394, 1.927, 17.462], [8.363, 8.165, 17.686], [4.503, 0.844, 14.389], [3.042, 4.183, 14.758], [0.703, 8.387, 21.066], [10.455, 4.54, 17.694], [6.183, 7.16, 14.146], [7.356, 10.398, 17.358], [8.616, 8.515, 20.83], [5.611, 1.065, 15.45], [0.744, 1.115, 21.165], [5.309, 0.719, 11.853], [3.504, 9.714, 18.99], [6.787, 0.071, 15.31], [10.01, 8.388, 19.345], [5.595, 6.626, 15.46], [7.619, 1.743, 17.436], [4.16, 7.009, 15.782], [2.376, 10.114, 17.961], [2.246, 8.989, 16.941], [7.443, 6.922, 17.614], [1.52, 5.979, 15.813], [2.159, 4.59, 15.938], [6.603, 6.677, 18.903], [1.089, 10.056, 18.924], [8.021, 5.628, 17.133]]}, "structure_after_r2SCAN": {"cell_angstrom": [10.5, 10.5, 30.0], "elements": "O Si Si O O Si Si O O Si O O O O O O Si Si O O O O O Si O O O O O Si O O Si Si Si O O O O O Si O Si O O Si O Si O O O O O O Si Si Si O Si O Si O O O O O Si Si Si O O O O O Hf O O O O O Hf O Hf O Hf O O O O Hf O O O O O Hf O Hf Hf O Hf O O Hf Hf O O O O Hf O O Hf O O Hf Hf O Hf Hf O Hf Hf O O O Hf O O O O Hf O Hf O O Hf Hf O O O O O O P O O O O O O O Zr O P O O O O Zr P O O P O P O P O O O", "tags": "100010010110110111110011000011111010011100101100100110011100101100100111222212212121221211222221122221211212112212211212111111212112211222111111111111111111111111111111111", "positions_angstrom": [[2.834, 5.012, 17.048], [0.858, 0.258, 6.554], [0.683, 7.931, 6.206], [0.767, 7.976, 7.837], [9.751, 2.318, 12.692], [5.648, 7.048, 6.461], [1.409, 3.101, 6.619], [4.347, 7.793, 12.414], [6.904, 7.275, 5.409], [3.991, 1.237, 12.633], [0.222, 0.557, 11.126], [8.52, 2.298, 8.082], [6.543, 1.38, 9.844], [3.468, 2.811, 12.598], [2.857, 6.079, 7.926], [2.67, 0.307, 12.39], [3.1, 6.992, 11.825], [9.294, 1.296, 11.479], [9.441, 7.047, 11.59], [2.083, 9.501, 10.098], [10.346, 3.455, 6.361], [1.143, 9.414, 5.672], [8.935, 3.753, 15.708], [0.344, 7.392, 10.9], [4.306, 6.373, 5.805], [8.108, 4.556, 6.86], [7.948, 8.412, 7.493], [8.141, 2.042, 5.609], [8.08, 0.277, 11.6], [7.56, 2.503, 9.38], [8.955, 4.683, 11.774], [0.965, 6.221, 9.913], [5.976, 7.692, 12.361], [8.178, 8.204, 5.873], [6.549, 10.502, 10.904], [1.36, 10.481, 8.077], [1.685, 6.778, 5.678], [2.471, 1.663, 10.267], [6.442, 9.467, 9.525], [1.57, 7.571, 12.005], [8.206, 0.493, 6.162], [6.148, 6.028, 7.609], [10.245, 3.704, 11.964], [6.993, 0.261, 7.257], [3.242, 5.504, 12.459], [1.834, 0.345, 10.981], [1.627, 2.932, 8.206], [8.802, 3.104, 6.685], [10.308, 8.649, 9.991], [5.395, 8.51, 7.19], [6.852, 3.969, 9.111], [0.532, 3.44, 10.566], [3.449, 6.858, 10.255], [9.749, 0.4, 6.676], [2.838, 5.842, 6.332], [1.869, 3.062, 9.764], [8.306, 6.015, 11.042], [6.844, 6.482, 11.657], [6.639, 9.308, 7.926], [1.596, 1.596, 5.986], [2.648, 4.138, 13.018], [2.412, 4.269, 6.046], [6.469, 9.119, 11.976], [8.754, 2.445, 10.473], [9.667, 7.594, 5.683], [8.064, 9.692, 5.168], [2.501, 5.842, 9.456], [0.899, 9.18, 8.928], [7.376, 5.182, 8.178], [8.239, 5.966, 9.39], [1.03, 4.196, 12.904], [2.86, 4.33, 9.928], [4.525, 6.973, 22.752], [4.195, 8.722, 24.563], [3.046, 10.473, 24.138], [7.004, 5.223, 24.517], [0.989, 3.688, 15.672], [9.448, 8.726, 24.561], [7.047, 10.476, 22.558], [2.588, 1.376, 17.336], [0.383, 1.723, 23.031], [8.404, 1.701, 20.688], [5.64, 5.222, 23.039], [6.116, 8.709, 20.967], [3.05, 3.472, 24.135], [1.752, 5.228, 24.514], [5.113, 1.054, 16.748], [7.052, 6.967, 22.556], [5.936, 2.84, 15.191], [7.278, 10.452, 20.477], [4.523, 3.473, 22.744], [4.521, 10.476, 22.753], [9.774, 6.976, 22.748], [1.75, 1.723, 24.504], [9.447, 5.228, 24.564], [2.159, 10.233, 20.569], [1.114, 7.407, 18.577], [8.303, 6.973, 24.141], [5.638, 1.725, 23.042], [9.445, 1.719, 24.559], [8.301, 3.474, 24.146], [6.249, 7.805, 16.363], [1.797, 3.477, 22.551], [2.352, 3.326, 20.5], [4.682, 5.219, 19.132], [7.053, 3.474, 22.559], [6.296, 4.077, 18.433], [9.773, 3.477, 22.755], [3.188, 8.62, 20.908], [9.949, 1.814, 19.284], [9.767, 10.473, 22.742], [7.006, 8.723, 24.509], [9.935, 5.103, 19.435], [1.797, 10.47, 22.55], [1.802, 6.973, 22.551], [7.252, 3.488, 20.38], [7.429, 7.09, 20.551], [4.192, 1.728, 24.563], [2.497, 7.245, 17.018], [3.049, 6.972, 24.139], [5.847, 5.255, 20.795], [4.545, 1.429, 18.883], [2.191, 7.021, 20.401], [3.206, 5.218, 20.567], [0.84, 3.452, 19.339], [0.686, 5.514, 20.92], [0.388, 5.227, 23.036], [5.67, 5.429, 15.724], [1.754, 8.725, 24.508], [3.24, 1.456, 20.48], [9.087, 6.915, 19.218], [8.301, 10.472, 24.14], [7.003, 1.727, 24.518], [7.064, 3.949, 16.52], [3.64, 6.9, 18.629], [4.194, 5.219, 24.558], [0.387, 8.727, 23.033], [5.635, 8.724, 23.039], [6.152, 10.544, 18.795], [5.846, 1.821, 20.638], [8.793, 3.48, 19.068], [8.878, 10.577, 18.708], [8.365, 5.182, 20.815], [3.884, 3.352, 19.03], [10.186, 3.615, 16.574], [10.265, 2.255, 17.234], [8.222, 8.497, 17.46], [4.398, 1.057, 14.279], [3.017, 4.31, 14.647], [0.625, 8.741, 20.804], [10.329, 4.868, 17.429], [6.134, 7.242, 14.012], [7.28, 10.723, 17.133], [8.549, 8.854, 20.596], [5.526, 1.364, 15.268], [0.679, 1.482, 20.9], [5.238, 0.766, 11.781], [3.426, 10.088, 18.726], [6.722, 0.399, 15.12], [9.914, 8.727, 19.092], [5.447, 6.873, 15.319], [7.531, 2.073, 17.245], [4.02, 7.325, 15.542], [2.294, 10.462, 17.693], [2.161, 9.312, 16.704], [7.325, 7.241, 17.382], [1.466, 6.216, 15.517], [2.08, 4.826, 15.734], [6.491, 6.978, 18.673], [1.006, 10.395, 18.66], [7.919, 5.96, 16.884]]}, "run_times": ["melt and quench of 2 cells with the learned potential PET-MAD, 64 runs (171 atoms): 2,041 to 5,690 s each on 4 vCPUs (AMD EPYC, Intel Xeon).", "r²SCAN relaxation, 128 runs (171 atoms): 149 to 889 s each on 16 vCPUs (AMD EPYC, Intel Xeon).", "HSE06 single point, 4 runs (171 atoms): 454 to 640 s each on 16 vCPUs (AMD EPYC, Intel Xeon)."]}